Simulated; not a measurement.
{"material": "amorphous SiO₂/largely crystalline HfO₂ with an oxide layer of 75% Ho and 25% Ge", "family": "dipole layers between amorphous silica and largely crystalline hafnia", "design": {"dopant": "Ho", "codopant": "Ge", "share": 25}, "added_cations_1e14_per_cm2": {"Ge": 1.81, "Ho": 5.44}, "method": "Learned potentials made this structure. NEP89 quenched the two films, and PET-MAD relaxed them, and then, with every mass set to 25 u, melted the middle of the stack at 5000 K, held it at 3200 K for 4.5 ps, cooled it to 1400 K in 9 ps and then to 100 K, and relaxed it. r²SCAN in our DFT code at 500 eV (PAW, Γ point, dipole correction) then relaxed it for up to 12 steps, towards 0.12 eV/Å. Atoms tagged 0 stayed where the potentials put them, and those tagged 2 moved as one body. The undoped stacks' and crystalline oxides' values were calculated beforehand in our DFT code, with the same PAW files. A threshold shift is the vacuum step of a blank, which is the same stack with a layer of HfO₂, less this stack's. The learned potential is poor for open 4f shells, so it melted Y in place of Ho, and only the DFT relaxation tells the two apart. There Ho is trivalent, with its 4f electrons held in the core, so their levels are left out of the gap.", "check_against_measurements": "This method missed its check: for six elements, differences between mean shifts were 0.32 V off, where 0.25 was allowed and predicting no change gives 0.44. That supports a large change's direction, and not its size. The other quantities are unchecked. No measured shift was compared for Ge. No measured shift was compared for Ho.", "limits": "There is no silicon channel, gate metal or fixed charge, and the layer was put at the interface by hand. The potentials have no explicit long-range electrostatics. PET-MAD's energies favour large dipoles more than r²SCAN's do, so it probably exaggerates differences between layers. The slab's free faces can set its gap. The melt's height is fixed by an assumed volume for each oxide, which the added thickness mostly repeats.", "note": "This is one small glass. Its step scatters from glass to glass by 0.6 to 1.2 V, depending on the layer, so only the mean of many is a prediction. A state's shares are as our DFT code divides it among the atoms, and another division would give other shares.", "caution": "Some of these results are doubtful; see the notes after them.", "zero_of_the_shifts": "The blank only adds HfO₂ to HfO₂, which should shift nothing, yet its vacuum step lies 0.26 ± 0.05 V from that of the stack with no layer, for an unknown cause. So the zero of these shifts is unsure by about that much, and those from the blank were mostly more negative than the measured ones.", "threshold_shift_of_all_cells_V": {"mean": -0.332, "standard_error": 0.077, "cells": 127, "mean_from_the_stack_with_no_layer": -0.067}, "r2SCAN": {"vacuum_step_hafnia_less_silica_eV": -1.725, "slab_gap_eV": 3.538, "highest_filled_state_shares": {"O": 0.93, "Si": 0.01, "Hf": 0.01, "Ge": 0.0, "Ho": 0.05}, "lowest_empty_state_shares": {"O": 0.4, "Si": 0.0, "Hf": 0.6, "Ge": 0.0, "Ho": 0.0}, "threshold_shift_V": 0.958, "largest_force_left_eV_per_angstrom": 0.145, "dopants": {"Ge": {"effective_coordination_number": 4.46, "oxygen_bond_angstrom": 1.809, "share_of_its_oxygens_on_Si": 0.5, "share_of_its_oxygens_on_Hf": 0.12}, "Ho": {"effective_coordination_number": 4.86, "oxygen_bond_angstrom": 2.211, "share_of_its_oxygens_on_Si": 0.42, "share_of_its_oxygens_on_Hf": 0.58}}, "Si_O_Si_bridges": 41, "oxygens_on_one_Si": 14, "O_O_bonds": 0}, "structure_from_the_learned_potentials": {"cell_angstrom": [10.5, 10.5, 29.0], "elements": "O Si Si O O Si Si O O Si O O O O O O Si Si O O O O O Si O O O O O Si O O Si Si Si O O O O O Si O Si O O Si O Si O O O O O O Si Si Si O Si O Si O O O O O Si Si Si O O O O O Hf O O O O O Hf O Hf O Hf O O O O Hf O O O O O Hf O Hf Hf O Hf O O Hf Hf O O O O Hf O O Hf O O Hf Hf O Hf Hf O Hf Hf O O O Hf O O O O Hf O Hf O O Hf Hf O O O O O O Ge O O O O Ho O O Ge Ho O O O O Ho O Ho O Ho O Ho", "tags": "100010010110110111110011000011111010011100101100100110011100101100100111222212212121221211222221122221211212112212211212111111212112211222111111111111111111111111111", "positions_angstrom": [[8.133, 2.184, 16.796], [0.858, 0.258, 6.435], [0.683, 7.931, 6.087], [0.767, 7.976, 7.717], [6.761, 1.41, 13.034], [5.648, 7.048, 6.342], [1.409, 3.101, 6.5], [4.123, 2.02, 12.562], [6.904, 7.275, 5.289], [3.825, 0.885, 11.434], [10.454, 9.778, 12.271], [8.52, 2.298, 7.963], [3.299, 1.518, 10.017], [4.25, 8.078, 11.4], [2.857, 6.079, 7.807], [5.295, 0.2, 11.197], [0.096, 4.14, 10.499], [6.792, 0.776, 11.501], [8.768, 7.933, 10.948], [2.095, 8.79, 9.835], [10.346, 3.455, 6.242], [1.143, 9.414, 5.553], [1.134, 2.853, 10.614], [9.372, 9.422, 11.103], [4.306, 6.373, 5.686], [8.108, 4.556, 6.741], [7.948, 8.412, 7.374], [8.141, 2.042, 5.489], [5.959, 7.944, 13.423], [7.929, 2.835, 9.386], [9.062, 4.933, 16.848], [0.737, 5.087, 9.298], [2.721, 7.846, 11.004], [8.178, 8.204, 5.753], [5.36, 7.151, 12.188], [1.36, 10.481, 7.958], [1.685, 6.778, 5.559], [2.622, 10.456, 12.004], [6.744, 8.839, 9.383], [1.818, 8.009, 12.363], [8.206, 0.493, 6.043], [6.148, 6.028, 7.49], [9.136, 6.274, 15.851], [6.993, 0.261, 7.138], [0.02, 4.888, 11.886], [1.498, 9.56, 12.785], [1.627, 2.932, 8.087], [8.802, 3.104, 6.566], [10.098, 9.666, 9.66], [5.395, 8.51, 7.071], [6.852, 3.969, 8.992], [9.151, 3.52, 10.156], [2.606, 6.345, 10.492], [9.749, 0.4, 6.557], [2.838, 5.842, 6.213], [2.355, 2.748, 9.548], [7.496, 7.457, 10.035], [6.424, 6.769, 11.012], [6.639, 9.308, 7.806], [1.596, 1.596, 5.867], [2.535, 3.12, 15.774], [2.412, 4.269, 5.927], [0.916, 8.538, 16.72], [7.134, 1.792, 10.293], [9.667, 7.594, 5.564], [8.064, 9.692, 5.048], [2.346, 5.431, 9.213], [0.899, 9.18, 8.808], [7.376, 5.182, 8.058], [8.094, 6.292, 9.036], [3.046, 3.891, 17.138], [3.239, 4.108, 9.547], [4.518, 6.598, 22.14], [4.187, 8.348, 23.951], [3.039, 10.098, 23.525], [6.996, 4.848, 23.905], [5.701, 4.877, 20.254], [9.44, 8.351, 23.948], [7.039, 10.102, 21.946], [7.791, 5.951, 15.012], [0.375, 1.348, 22.419], [0.743, 6.447, 18.194], [5.632, 4.848, 22.427], [8.126, 4.564, 19.601], [3.042, 3.098, 23.523], [1.744, 4.854, 23.901], [5.738, 3.311, 18.063], [7.045, 6.592, 21.944], [5.861, 6.612, 18.231], [7.029, 10.266, 19.769], [4.515, 3.098, 22.132], [4.513, 10.101, 22.141], [9.766, 6.602, 22.136], [1.743, 1.348, 23.891], [9.44, 4.854, 23.952], [2.013, 10.242, 19.719], [3.207, 8.441, 19.943], [8.295, 6.599, 23.528], [5.63, 1.35, 22.43], [9.438, 1.344, 23.947], [8.293, 3.099, 23.534], [3.08, 9.982, 17.87], [1.79, 3.102, 21.939], [9.511, 1.37, 18.023], [4.451, 4.964, 18.254], [7.045, 3.099, 21.947], [2.689, 1.536, 16.169], [9.766, 3.102, 22.143], [0.707, 1.335, 20.393], [1.383, 10.404, 16.241], [9.759, 10.098, 22.13], [6.998, 8.348, 23.897], [9.844, 5.023, 18.702], [1.79, 10.096, 21.938], [1.794, 6.598, 21.939], [6.791, 3.061, 19.836], [7.063, 6.487, 19.833], [4.184, 1.353, 23.951], [4.497, 8.453, 18.29], [3.042, 6.597, 23.526], [3.059, 4.706, 19.728], [1.751, 3.044, 19.821], [2.016, 6.666, 19.818], [0.588, 10.453, 18.284], [0.6, 4.919, 20.338], [0.084, 6.321, 15.13], [0.38, 4.852, 22.424], [4.701, 5.746, 12.728], [1.746, 8.35, 23.896], [5.176, 5.361, 15.998], [0.655, 8.38, 20.103], [8.293, 10.098, 23.527], [6.996, 1.353, 23.906], [10.003, 8.398, 18.223], [6.18, 8.364, 20.217], [4.186, 4.844, 23.946], [0.379, 8.352, 22.42], [5.628, 8.35, 22.427], [8.897, 6.936, 19.268], [5.765, 1.344, 20.321], [0.165, 3.082, 18.439], [10.052, 0.639, 16.09], [8.622, 9.85, 18.609], [3.05, 1.611, 19.34], [4.502, 5.033, 14.335], [1.613, 9.817, 14.353], [8.864, 7.604, 16.72], [4.256, 8.133, 16.344], [6.041, 3.896, 13.98], [1.02, 5.053, 13.692], [8.086, 10.314, 11.537], [5.713, 1.709, 15.481], [5.286, 2.29, 13.856], [2.238, 6.95, 16.259], [5.731, 10.114, 18.261], [1.123, 3.481, 15.158], [2.881, 5.826, 14.544], [3.286, 6.66, 18.183], [7.924, 0.728, 15.078], [7.139, 9.566, 15.681], [6.316, 7.69, 15.472], [8.18, 1.628, 19.565], [7.035, 4.005, 16.056], [3.705, 3.378, 14.606], [4.476, 1.295, 17.546]]}, "structure_after_r2SCAN": {"cell_angstrom": [10.5, 10.5, 29.0], "elements": "O Si Si O O Si Si O O Si O O O O O O Si Si O O O O O Si O O O O O Si O O Si Si Si O O O O O Si O Si O O Si O Si O O O O O O Si Si Si O Si O Si O O O O O Si Si Si O O O O O Hf O O O O O Hf O Hf O Hf O O O O Hf O O O O O Hf O Hf Hf O Hf O O Hf Hf O O O O Hf O O Hf O O Hf Hf O Hf Hf O Hf Hf O O O Hf O O O O Hf O Hf O O Hf Hf O O O O O O Ge O O O O Ho O O Ge Ho O O O O Ho O Ho O Ho O Ho", "tags": "100010010110110111110011000011111010011100101100100110011100101100100111222212212121221211222221122221211212112212211212111111212112211222111111111111111111111111111", "positions_angstrom": [[8.072, 2.783, 16.541], [0.858, 0.258, 6.435], [0.683, 7.931, 6.087], [0.767, 7.976, 7.717], [6.776, 1.726, 12.891], [5.648, 7.048, 6.342], [1.409, 3.101, 6.5], [4.108, 2.198, 12.46], [6.904, 7.275, 5.289], [3.88, 0.985, 11.403], [10.548, 9.794, 12.247], [8.52, 2.298, 7.963], [3.359, 1.541, 9.955], [4.311, 8.157, 11.099], [2.857, 6.079, 7.807], [5.334, 0.257, 11.259], [0.105, 4.108, 10.502], [6.832, 0.855, 11.494], [8.815, 7.985, 10.949], [2.091, 8.828, 9.82], [10.346, 3.455, 6.242], [1.143, 9.414, 5.553], [1.155, 2.833, 10.605], [9.401, 9.484, 11.118], [4.306, 6.373, 5.686], [8.108, 4.556, 6.741], [7.948, 8.412, 7.374], [8.141, 2.042, 5.489], [5.82, 8.158, 13.269], [7.937, 2.837, 9.372], [9.211, 5.469, 16.43], [0.722, 5.057, 9.28], [2.765, 7.874, 10.914], [8.178, 8.204, 5.753], [5.376, 7.302, 12.018], [1.36, 10.481, 7.958], [1.685, 6.778, 5.559], [2.683, 10.54, 11.961], [6.794, 8.874, 9.386], [1.949, 8.059, 12.347], [8.206, 0.493, 6.043], [6.148, 6.028, 7.49], [9.187, 6.848, 15.49], [6.993, 0.261, 7.138], [0.028, 4.899, 11.86], [1.593, 9.632, 12.736], [1.627, 2.932, 8.087], [8.802, 3.104, 6.566], [10.105, 9.699, 9.658], [5.395, 8.51, 7.071], [6.852, 3.969, 8.992], [9.156, 3.487, 10.172], [2.509, 6.36, 10.505], [9.749, 0.4, 6.557], [2.838, 5.842, 6.213], [2.372, 2.755, 9.533], [7.574, 7.489, 9.999], [6.509, 6.807, 10.977], [6.639, 9.308, 7.806], [1.596, 1.596, 5.867], [2.47, 3.697, 15.477], [2.412, 4.269, 5.927], [0.819, 9.148, 16.566], [7.148, 1.726, 10.185], [9.667, 7.594, 5.564], [8.064, 9.692, 5.048], [2.319, 5.43, 9.205], [0.899, 9.18, 8.808], [7.376, 5.182, 8.058], [8.132, 6.299, 9.009], [3.068, 4.328, 16.877], [3.233, 4.132, 9.557], [4.401, 7.295, 21.794], [4.071, 9.044, 23.604], [2.922, 10.795, 23.179], [6.88, 5.545, 23.558], [5.592, 5.564, 19.907], [9.324, 9.048, 23.602], [6.922, 10.798, 21.599], [7.813, 6.492, 14.704], [0.258, 2.045, 22.072], [0.631, 7.105, 17.939], [5.515, 5.544, 22.08], [7.952, 5.242, 19.043], [2.925, 3.794, 23.176], [1.627, 5.55, 23.555], [5.661, 3.936, 17.732], [6.928, 7.289, 21.597], [5.816, 7.309, 17.861], [6.932, 10.963, 19.436], [4.398, 3.795, 21.786], [4.397, 10.798, 21.794], [9.65, 7.298, 21.789], [1.626, 2.045, 23.545], [9.323, 5.55, 23.605], [1.927, 10.891, 19.402], [3.128, 9.075, 19.614], [8.178, 7.295, 23.182], [5.513, 2.047, 22.083], [9.321, 2.041, 23.6], [8.177, 3.796, 23.187], [3.002, 10.6, 17.546], [1.673, 3.799, 21.592], [9.456, 2.023, 17.779], [4.38, 5.62, 17.871], [6.928, 3.796, 21.6], [2.543, 2.098, 15.822], [9.649, 3.799, 21.796], [0.568, 2.016, 20.045], [1.271, 10.995, 15.992], [9.643, 10.795, 21.784], [6.882, 9.045, 23.55], [9.776, 5.682, 18.35], [1.673, 10.792, 21.591], [1.677, 7.294, 21.592], [6.681, 3.734, 19.488], [6.963, 7.155, 19.489], [4.067, 2.05, 23.604], [4.468, 9.122, 17.997], [2.925, 7.294, 23.18], [2.952, 5.398, 19.352], [1.665, 3.704, 19.481], [1.946, 7.316, 19.441], [0.537, 11.162, 17.958], [0.489, 5.553, 20.008], [0.08, 7.058, 14.703], [0.264, 5.549, 22.077], [4.625, 5.929, 12.503], [1.63, 9.047, 23.549], [5.232, 5.887, 15.775], [0.561, 9.089, 19.786], [8.176, 10.794, 23.181], [6.879, 2.049, 23.559], [9.889, 9.011, 17.957], [6.048, 9.048, 19.858], [4.069, 5.541, 23.599], [0.262, 9.049, 22.074], [5.511, 9.046, 22.08], [8.817, 7.589, 19.052], [5.656, 2.029, 19.984], [0.102, 3.743, 18.112], [9.988, 1.244, 15.755], [8.557, 10.526, 18.328], [2.945, 2.232, 19.06], [4.519, 5.449, 14.182], [1.79, 9.844, 14.318], [8.817, 8.072, 16.48], [4.359, 8.847, 16.023], [6.095, 4.216, 13.877], [1.117, 5.775, 13.381], [8.14, 10.394, 11.616], [5.56, 1.972, 15.293], [5.27, 2.644, 13.702], [2.383, 7.937, 15.721], [5.653, 10.816, 17.933], [1.123, 4.207, 14.847], [2.968, 6.333, 14.458], [3.201, 7.333, 17.743], [7.862, 1.289, 14.889], [7.296, 10.008, 15.393], [6.383, 8.192, 15.298], [8.088, 2.31, 19.272], [7.133, 4.629, 15.823], [3.702, 3.838, 14.35], [4.347, 1.959, 17.23]]}, "notes_on_the_results": {"known_limit": "Where our DFT code holds a lanthanide's 4f shell in the core, it uses pslibrary's PAW files with an added f projector. That projector was set by agreement with VASP, so a repeat in VASP isn't wholly independent. "}, "run_times": ["melt and quench of 2 cells with the learned potential PET-MAD, 64 runs (165 atoms): 2,125 to 6,753 s each on 4 vCPUs (AMD EPYC, Intel Xeon).", "r²SCAN relaxation in our DFT code, 128 runs (165 atoms): 125 to 867 s each on 16 vCPUs (AMD EPYC, Intel Xeon).", "HSE06 single point in our DFT code, 4 runs (165 atoms): 452 to 1,089 s each on 16 vCPUs (AMD EPYC, Intel Xeon)."]}